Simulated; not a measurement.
{"material": "amorphous SiO₂/largely crystalline HfO₂ with an oxide layer of 50% Ba and 50% Ta", "family": "dipole layers between amorphous silica and largely crystalline hafnia", "design": {"dopant": "Ta", "codopant": "Ba", "share": 50}, "added_cations_1e14_per_cm2": {"Ba": 3.63, "Ta": 3.63}, "method": "Learned potentials made this structure. NEP89 quenched the two films, and PET-MAD relaxed them, and then, with every mass set to 25 u, melted the middle of the stack at 5000 K, held it at 3200 K for 4.5 ps, cooled it to 1400 K in 9 ps and then to 100 K, and relaxed it. r²SCAN at 500 eV (PAW, Γ point, dipole correction) then relaxed it for up to 12 steps, towards 0.12 eV/Å. Atoms tagged 0 stayed where the potentials put them, and those tagged 2 moved as one body. The undoped stacks' and crystalline oxides' values were calculated beforehand in the DFT code, with the same PAW files. A threshold shift is the vacuum step of a blank, which is the same stack with a layer of HfO₂, less this stack's.", "check_against_measurements": "This method missed its check: for six elements, differences between mean shifts were 0.32 V off, where 0.25 was allowed and predicting no change gives 0.44. That supports a large change's direction, and not its size. The other quantities are unchecked. No measured shift was compared for Ba.", "limits": "There is no silicon channel, gate metal or fixed charge, and the layer was put at the interface by hand. The potentials have no explicit long-range electrostatics. PET-MAD's energies favour large dipoles more than r²SCAN's do, so it probably exaggerates differences between layers. The slab's free faces can set its gap. The melt's height is fixed by an assumed volume for each oxide, which the added thickness mostly repeats.", "note": "This is one small glass. Its step scatters from glass to glass by 0.6 to 1.2 V, depending on the layer, so only the mean of many is a prediction. A state's shares are as the DFT code divides it among the atoms, and another division would give other shares.", "zero_of_the_shifts": "The blank only adds HfO₂ to HfO₂, which should shift nothing, yet its vacuum step lies 0.26 ± 0.05 V from that of the stack with no layer, for an unknown cause. So the zero of these shifts is unsure by about that much, and those from the blank were mostly more negative than the measured ones.", "threshold_shift_of_all_cells_V": {"mean": -0.731, "standard_error": 0.082, "cells": 128, "mean_from_the_stack_with_no_layer": -0.466}, "r2SCAN": {"vacuum_step_hafnia_less_silica_eV": -0.828, "slab_gap_eV": 3.938, "highest_filled_state_shares": {"Si": 0.03, "O": 0.95, "Hf": 0.01, "Ba": 0.01, "Ta": 0.0}, "lowest_empty_state_shares": {"Si": 0.01, "O": 0.36, "Hf": 0.05, "Ba": 0.02, "Ta": 0.57}, "threshold_shift_V": -0.413, "largest_force_left_eV_per_angstrom": 0.118, "dopants": {"Ba": {"effective_coordination_number": 5.69, "oxygen_bond_angstrom": 2.769, "share_of_its_oxygens_on_Si": 0.57, "share_of_its_oxygens_on_Hf": 0.33}, "Ta": {"effective_coordination_number": 5.05, "oxygen_bond_angstrom": 1.945, "share_of_its_oxygens_on_Si": 0.26, "share_of_its_oxygens_on_Hf": 0.58}}, "Si_O_Si_bridges": 43, "oxygens_on_one_Si": 10, "O_O_bonds": 0}, "structure_from_the_learned_potentials": {"cell_angstrom": [10.5, 10.5, 30.0], "elements": "Si Si O O O O Si Si O Si Si Si O O Si O O O O O Si Si Si O Si Si O O Si Si O Si O O O O O Si Si O O O O O O O O O O O Si O Si O O O Si O O O Si O O O O O O O O Si Si O O O O O Hf Hf Hf O O O Hf O O O O O Hf O Hf O Hf O O O O Hf O O Hf O Hf Hf Hf O O Hf Hf O Hf O O O O O Hf O O O O O Hf Hf Hf O Hf O Hf O O O O O O Hf O O O O O Hf O Hf Ba O O Ta O O O O O Ba Ta O O O Ba Ta Ba O O O Ta O", "tags": "1110111010001000001010101001111100010000111001100100101001011110011001011121111112121222212121211222122211121122221211122121211222111122222211211111111111111111111111", "positions_angstrom": [[1.754, 0.203, 12.499], [8.108, 1.048, 9.308], [1.84, 5.692, 9.687], [2.651, 1.291, 7.34], [2.501, 9.858, 13.582], [8.007, 9.538, 12.244], [4.488, 7.038, 11.48], [8.625, 1.405, 6.23], [8.535, 7.0, 12.599], [2.862, 2.906, 7.27], [1.826, 6.92, 8.623], [10.411, 3.842, 6.181], [2.5, 4.333, 13.827], [6.499, 3.457, 7.504], [7.624, 4.631, 7.548], [4.256, 3.054, 6.349], [7.015, 5.874, 6.724], [8.949, 10.359, 5.808], [5.976, 7.501, 12.011], [7.37, 8.236, 5.682], [9.132, 0.22, 11.994], [3.783, 0.12, 7.377], [3.103, 4.674, 9.987], [3.461, 9.398, 6.346], [7.558, 7.983, 11.808], [7.291, 8.768, 8.888], [8.755, 1.414, 7.874], [7.142, 3.479, 13.532], [8.646, 3.182, 12.947], [7.551, 3.902, 10.361], [8.693, 1.57, 12.776], [2.93, 3.188, 12.74], [2.096, 7.242, 5.477], [6.136, 8.044, 7.998], [7.091, 1.838, 5.744], [3.598, 0.816, 18.994], [9.135, 4.276, 7.093], [0.604, 6.722, 5.964], [6.324, 7.329, 6.535], [3.176, 3.6, 8.729], [2.037, 1.832, 12.87], [0.136, 10.369, 12.463], [7.372, 2.371, 9.863], [7.843, 4.937, 9.112], [9.776, 2.42, 5.599], [7.695, 7.946, 10.191], [1.653, 8.319, 9.447], [1.421, 3.504, 6.764], [3.222, 7.095, 7.8], [8.799, 3.91, 11.432], [3.409, 7.758, 6.322], [8.639, 8.682, 7.929], [5.777, 3.98, 12.802], [4.869, 7.239, 5.813], [3.959, 8.332, 10.698], [10.0, 7.893, 5.699], [8.78, 8.806, 6.281], [2.269, 10.431, 10.959], [7.026, 10.352, 9.136], [6.236, 4.224, 11.242], [10.293, 9.959, 16.987], [5.235, 5.3, 13.514], [2.596, 3.833, 11.269], [5.224, 0.85, 7.153], [3.758, 9.966, 8.838], [9.768, 3.891, 13.816], [4.291, 5.727, 10.439], [0.204, 5.249, 5.344], [0.657, 6.54, 7.582], [2.879, 9.289, 10.008], [5.748, 2.313, 6.632], [9.204, 0.556, 10.391], [1.886, 6.877, 14.976], [6.219, 2.531, 20.886], [7.905, 2.43, 24.651], [8.901, 2.163, 20.131], [7.26, 5.922, 19.207], [4.682, 4.235, 20.672], [4.557, 7.705, 20.669], [0.826, 5.908, 20.993], [5.811, 7.824, 19.104], [2.655, 5.934, 24.644], [9.92, 7.548, 20.448], [10.346, 2.432, 24.594], [4.687, 7.406, 15.35], [7.907, 5.928, 24.646], [2.648, 9.433, 24.648], [10.3, 7.685, 22.637], [9.051, 7.681, 24.223], [9.844, 8.578, 16.164], [6.464, 9.429, 23.123], [2.989, 2.627, 17.149], [9.052, 0.678, 24.226], [3.555, 5.87, 20.907], [7.578, 4.176, 22.834], [8.832, 5.817, 20.715], [6.231, 9.46, 20.978], [3.798, 0.681, 24.224], [5.051, 0.68, 22.639], [7.58, 0.677, 22.838], [2.247, 2.418, 19.382], [5.051, 7.679, 22.637], [3.799, 7.682, 24.221], [3.801, 4.182, 24.225], [10.147, 0.528, 20.416], [3.712, 9.562, 20.813], [0.824, 4.022, 19.001], [1.215, 5.934, 23.118], [7.464, 9.355, 19.164], [5.812, 4.25, 18.977], [6.465, 5.928, 23.122], [7.579, 7.681, 22.836], [5.051, 4.18, 22.64], [10.302, 0.681, 22.638], [8.875, 9.427, 20.676], [10.348, 5.933, 24.591], [2.05, 5.862, 19.344], [2.2, 6.006, 17.319], [3.649, 2.463, 20.858], [2.329, 7.685, 22.829], [2.33, 0.684, 22.832], [0.416, 7.083, 18.729], [6.464, 2.427, 23.124], [7.132, 2.606, 19.026], [1.212, 9.434, 23.118], [0.871, 2.404, 21.002], [4.959, 0.674, 20.527], [10.343, 9.434, 24.593], [1.215, 2.433, 23.12], [2.654, 2.433, 24.649], [6.356, 6.21, 17.298], [1.086, 0.795, 19.02], [8.399, 4.232, 18.817], [0.198, 0.784, 16.2], [5.09, 9.429, 24.591], [9.052, 4.178, 24.221], [5.096, 2.429, 24.597], [5.097, 5.933, 24.597], [7.9, 9.43, 24.656], [2.33, 4.183, 22.834], [6.126, 5.932, 20.946], [9.904, 4.056, 20.424], [10.301, 4.179, 22.635], [2.435, 9.614, 19.138], [0.33, 5.809, 12.325], [8.395, 7.56, 18.968], [2.952, 7.66, 19.396], [4.497, 3.739, 17.328], [6.483, 0.667, 19.062], [3.401, 4.238, 18.984], [4.246, 4.788, 15.857], [6.786, 9.01, 16.957], [5.964, 2.604, 17.189], [0.488, 3.409, 16.034], [3.585, 6.075, 14.469], [3.404, 6.814, 12.686], [1.276, 9.192, 17.416], [3.942, 9.089, 17.564], [7.95, 6.904, 15.172], [5.345, 7.918, 17.119], [2.971, 0.233, 15.757], [9.265, 10.227, 18.286], [10.046, 5.893, 16.239], [0.951, 9.327, 20.762], [0.794, 7.136, 16.683], [4.539, 2.887, 12.832]]}, "structure_after_r2SCAN": {"cell_angstrom": [10.5, 10.5, 30.0], "elements": "Si Si O O O O Si Si O Si Si Si O O Si O O O O O Si Si Si O Si Si O O Si Si O Si O O O O O Si Si O O O O O O O O O O O Si O Si O O O Si O O O Si O O O O O O O O Si Si O O O O O Hf Hf Hf O O O Hf O O O O O Hf O Hf O Hf O O O O Hf O O Hf O Hf Hf Hf O O Hf Hf O Hf O O O O O Hf O O O O O Hf Hf Hf O Hf O Hf O O O O O O Hf O O O O O Hf O Hf Ba O O Ta O O O O O Ba Ta O O O Ba Ta Ba O O O Ta O", "tags": "1110111010001000001010101001111100010000111001100100101001011110011001011121111112121222212121211222122211121122221211122121211222111122222211211111111111111111111111", "positions_angstrom": [[1.719, 0.045, 12.437], [8.122, 1.026, 9.304], [1.828, 5.692, 9.69], [2.651, 1.291, 7.34], [2.47, 9.622, 13.443], [7.983, 9.444, 12.22], [4.433, 6.954, 11.526], [8.625, 1.405, 6.23], [8.497, 6.878, 12.552], [2.862, 2.906, 7.27], [1.826, 6.92, 8.623], [10.411, 3.842, 6.181], [2.492, 4.065, 13.774], [6.499, 3.457, 7.504], [7.624, 4.631, 7.548], [4.256, 3.054, 6.349], [7.015, 5.874, 6.724], [8.949, 10.359, 5.808], [5.932, 7.414, 12.025], [7.37, 8.236, 5.682], [9.122, 0.096, 11.958], [3.783, 0.12, 7.377], [3.056, 4.642, 9.995], [3.461, 9.398, 6.346], [7.521, 7.888, 11.803], [7.291, 8.768, 8.888], [8.755, 1.414, 7.874], [7.105, 3.286, 13.43], [8.644, 3.06, 12.887], [7.568, 3.874, 10.334], [8.746, 1.453, 12.756], [2.897, 2.983, 12.628], [2.096, 7.242, 5.477], [6.136, 8.044, 7.998], [7.091, 1.838, 5.744], [3.56, 0.136, 18.901], [9.135, 4.276, 7.093], [0.604, 6.722, 5.964], [6.324, 7.329, 6.535], [3.176, 3.6, 8.729], [1.982, 1.662, 12.821], [0.114, 10.192, 12.41], [7.384, 2.346, 9.838], [7.843, 4.937, 9.112], [9.776, 2.42, 5.599], [7.635, 7.91, 10.181], [1.634, 8.332, 9.398], [1.421, 3.504, 6.764], [3.222, 7.095, 7.8], [8.804, 3.832, 11.409], [3.409, 7.758, 6.322], [8.639, 8.682, 7.929], [5.746, 3.779, 12.684], [4.869, 7.239, 5.813], [3.872, 8.248, 10.745], [10.0, 7.893, 5.699], [8.78, 8.806, 6.281], [2.247, 10.405, 10.897], [7.026, 10.352, 9.136], [6.225, 4.169, 11.174], [10.251, 9.314, 16.925], [5.215, 5.049, 13.481], [2.51, 3.74, 11.225], [5.224, 0.85, 7.153], [3.758, 9.966, 8.838], [9.704, 3.789, 13.814], [4.255, 5.656, 10.467], [0.204, 5.249, 5.344], [0.657, 6.54, 7.582], [2.878, 9.251, 9.987], [5.748, 2.313, 6.632], [9.209, 0.489, 10.368], [1.856, 6.492, 14.973], [6.172, 1.83, 20.781], [7.853, 1.695, 24.566], [8.853, 1.444, 20.04], [7.243, 5.218, 19.134], [4.658, 3.522, 20.573], [4.491, 6.974, 20.595], [0.785, 5.17, 20.901], [5.79, 7.082, 19.077], [2.603, 5.199, 24.56], [9.88, 6.845, 20.395], [10.294, 1.698, 24.509], [4.71, 6.968, 15.333], [7.855, 5.193, 24.561], [2.596, 8.698, 24.563], [10.248, 6.95, 22.552], [8.999, 6.947, 24.138], [9.768, 7.954, 16.104], [6.412, 8.694, 23.038], [2.99, 1.973, 16.955], [9.0, -0.056, 24.141], [3.503, 5.134, 20.813], [7.525, 3.441, 22.749], [8.793, 5.092, 20.625], [6.181, 8.753, 20.9], [3.746, -0.054, 24.139], [4.998, -0.055, 22.554], [7.528, -0.058, 22.753], [2.208, 1.712, 19.305], [4.999, 6.944, 22.552], [3.746, 6.948, 24.136], [3.749, 3.447, 24.14], [10.109, -0.177, 20.34], [3.67, 8.85, 20.724], [0.778, 3.297, 18.903], [1.163, 5.2, 23.033], [7.45, 8.678, 19.129], [5.782, 3.564, 18.861], [6.413, 5.194, 23.038], [7.526, 6.946, 22.751], [4.998, 3.445, 22.556], [10.25, -0.054, 22.553], [8.842, 8.734, 20.642], [10.295, 5.199, 24.506], [2.004, 5.141, 19.245], [2.077, 5.256, 17.21], [3.598, 1.759, 20.779], [2.276, 6.95, 22.744], [2.278, -0.051, 22.747], [0.376, 6.404, 18.674], [6.412, 1.692, 23.039], [7.092, 1.899, 18.921], [1.16, 8.699, 23.033], [0.826, 1.694, 20.914], [4.912, -0.031, 20.439], [10.29, 8.699, 24.508], [1.163, 1.698, 23.035], [2.601, 1.698, 24.564], [6.39, 5.58, 17.204], [1.067, 0.078, 18.966], [8.368, 3.516, 18.727], [0.18, 0.149, 16.165], [5.037, 8.694, 24.506], [9.0, 3.443, 24.136], [5.043, 1.694, 24.512], [5.045, 5.198, 24.512], [7.848, 8.695, 24.571], [2.277, 3.448, 22.749], [6.089, 5.188, 20.87], [9.863, 3.334, 20.332], [10.249, 3.444, 22.55], [2.402, 8.91, 19.077], [0.403, 5.792, 12.494], [8.358, 6.878, 18.944], [2.902, 6.934, 19.313], [4.473, 3.098, 17.194], [6.428, -0.027, 18.986], [3.374, 3.516, 18.87], [4.241, 4.298, 15.804], [6.807, 8.409, 16.988], [5.932, 1.955, 17.047], [0.514, 2.831, 15.917], [3.575, 5.685, 14.471], [3.392, 6.619, 12.748], [1.223, 8.524, 17.357], [3.943, 8.414, 17.588], [7.858, 6.15, 15.02], [5.386, 7.297, 17.124], [2.964, -0.47, 15.751], [9.247, 9.563, 18.251], [9.971, 5.285, 16.168], [0.907, 8.598, 20.692], [0.714, 6.508, 16.66], [4.51, 2.691, 12.626]]}, "run_times": ["melt and quench of 2 cells with the learned potential PET-MAD, 64 runs (166 atoms): 1,967 to 9,373 s each on 4 vCPUs (AMD EPYC, Intel Xeon).", "r²SCAN relaxation, 128 runs (166 atoms): 128 to 1,095 s each on 16 vCPUs (AMD EPYC, Intel Xeon).", "HSE06 single point, 4 runs (166 atoms): 546 to 1,048 s each on 16 vCPUs (AMD EPYC, Intel Xeon)."]}